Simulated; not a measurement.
{"formula": "BiV3O9", "space_group": "C222_1", "property": "Raman spectrum", "method": {"name": "harmonic modes at Γ, from force constants, Born charges and Raman tensors by perturbation theory in r²SCAN, with Placzek's formula for a powder's areas at 532 nm and 300 K, off resonance", "program": "The DFT code, with our own scripts for the modes, their symmetries and their areas", "known_error": "In our tests on 40 insulators, half of 110 measured Raman lines were met within 1.4%, and nine in ten within 7%; none of those crystals had an imaginary mode at Γ."}, "notes": ["Strongest means of largest area. Widths aren't calculated, and a narrow line may stand taller.", "A mode whose frequency is imaginary or zero has no Raman strength.", "Only a few kinds of bond are examined in naming a mode's motion, so it may also stretch others.", "A negative frequency is an imaginary one.", "Wavevectors q are in the reciprocal axes of the conventional cell. After ≡ comes the shortest equivalent one.", "The vibrations are calculated without spin–orbit coupling, which can shift them with such heavy atoms.", "The remaining notes are on the crystal's structure and ground state.", "With spin–orbit coupling a gap in r²SCAN is usually too narrow, so it needn't be nearer the real one than the gap without."], "caution": "Some of these results are doubtful; see the notes after them.", "values": {"lines_allowed_by_symmetry": 75, "strongest_line_cm-1": null, "strongest_line_percent_of_area": null, "strongest_line_efficiency_1e-9_per_cm_per_sr": null, "total_efficiency_1e-9_per_cm_per_sr": null, "lines": [{"frequency_cm-1": -44, "symmetry": "B1", "area_percent_of_strongest": null, "kinetic_energy_and_motion": "Bi 40%, O 38%, V 23%"}, {"frequency_cm-1": -15, "symmetry": "B2", "area_percent_of_strongest": null, "kinetic_energy_and_motion": "Bi 75%, O 19%"}, {"frequency_cm-1": 31, "symmetry": "B1", "area_percent_of_strongest": null, "kinetic_energy_and_motion": "O 44%, V 40%, Bi 16%"}, {"frequency_cm-1": 39, "symmetry": "B1", "area_percent_of_strongest": null, "kinetic_energy_and_motion": "O 53%, Bi 39%"}, {"frequency_cm-1": 54, "symmetry": "B2", "area_percent_of_strongest": null, "kinetic_energy_and_motion": "O 80%"}, {"frequency_cm-1": 59, "symmetry": "A", "area_percent_of_strongest": null, "kinetic_energy_and_motion": "Bi 74%"}, {"frequency_cm-1": 65, "symmetry": "B3", "area_percent_of_strongest": null, "kinetic_energy_and_motion": "O 55%, V 44%"}, {"frequency_cm-1": 68, "symmetry": "B1", "area_percent_of_strongest": null, "kinetic_energy_and_motion": "O 47%, Bi 32%, V 21%"}, {"frequency_cm-1": 73, "symmetry": "B2", "area_percent_of_strongest": null, "kinetic_energy_and_motion": "O 41%, Bi 37%, V 21%"}, {"frequency_cm-1": 87, "symmetry": "B1", "area_percent_of_strongest": null, "kinetic_energy_and_motion": "O 81%, V 16%"}, {"frequency_cm-1": 92, "symmetry": "A", "area_percent_of_strongest": null, "kinetic_energy_and_motion": "O 75%, V 25%"}, {"frequency_cm-1": 94, "symmetry": "B3", "area_percent_of_strongest": null, "kinetic_energy_and_motion": "O 51%, Bi 28%, V 21%"}, {"frequency_cm-1": 100, "symmetry": "B2", "area_percent_of_strongest": null, "kinetic_energy_and_motion": "O 47%, Bi 31%, V 21%"}, {"frequency_cm-1": 104, "symmetry": "B1", "area_percent_of_strongest": null, "kinetic_energy_and_motion": "O 44%, V 40%, Bi 16%"}, {"frequency_cm-1": 106, "symmetry": "A", "area_percent_of_strongest": null, "kinetic_energy_and_motion": "O 49%, V 33%, Bi 18%"}, {"frequency_cm-1": 113, "symmetry": "B2", "area_percent_of_strongest": null, "kinetic_energy_and_motion": "O 58%, V 40%"}, {"frequency_cm-1": 118, "symmetry": "B3", "area_percent_of_strongest": null, "kinetic_energy_and_motion": "O 53%, V 25%, Bi 22%"}, {"frequency_cm-1": 130, "symmetry": "B1", "area_percent_of_strongest": null, "kinetic_energy_and_motion": "O 66%, V 24%"}, {"frequency_cm-1": 133, "symmetry": "B2", "area_percent_of_strongest": null, "kinetic_energy_and_motion": "O 74%, V 26%"}, {"frequency_cm-1": 147, "symmetry": "A", "area_percent_of_strongest": null, "kinetic_energy_and_motion": "O 57%, V 39%"}, {"frequency_cm-1": 153, "symmetry": "B3", "area_percent_of_strongest": null, "kinetic_energy_and_motion": "O 54%, V 40%"}, {"frequency_cm-1": 179, "symmetry": "A", "area_percent_of_strongest": null, "kinetic_energy_and_motion": "O 91%"}, {"frequency_cm-1": 190, "symmetry": "B2", "area_percent_of_strongest": null, "kinetic_energy_and_motion": "O 74%, V 26%"}, {"frequency_cm-1": 192, "symmetry": "B1", "area_percent_of_strongest": null, "kinetic_energy_and_motion": "O 87%"}, {"frequency_cm-1": 201, "symmetry": "B3", "area_percent_of_strongest": null, "kinetic_energy_and_motion": "O 92%"}, {"frequency_cm-1": 206, "symmetry": "B3", "area_percent_of_strongest": null, "kinetic_energy_and_motion": "O 94%"}, {"frequency_cm-1": 219, "symmetry": "B1", "area_percent_of_strongest": null, "kinetic_energy_and_motion": "O 82%, V 18%"}, {"frequency_cm-1": 219, "symmetry": "B3", "area_percent_of_strongest": null, "kinetic_energy_and_motion": "O 78%, V 21%"}, {"frequency_cm-1": 219, "symmetry": "A", "area_percent_of_strongest": null, "kinetic_energy_and_motion": "O 83%, V 16%"}, {"frequency_cm-1": 224, "symmetry": "B2", "area_percent_of_strongest": null, "kinetic_energy_and_motion": "O 74%, V 26%"}, {"frequency_cm-1": 240, "symmetry": "B1", "area_percent_of_strongest": null, "kinetic_energy_and_motion": "O 63%, V 37%"}, {"frequency_cm-1": 242, "symmetry": "B2", "area_percent_of_strongest": null, "kinetic_energy_and_motion": "O 87%"}, {"frequency_cm-1": 246, "symmetry": "A", "area_percent_of_strongest": null, "kinetic_energy_and_motion": "O 89%"}, {"frequency_cm-1": 260, "symmetry": "A", "area_percent_of_strongest": null, "kinetic_energy_and_motion": "O 81%, V 19%"}, {"frequency_cm-1": 261, "symmetry": "B1", "area_percent_of_strongest": null, "kinetic_energy_and_motion": "O 94%"}, {"frequency_cm-1": 270, "symmetry": "B2", "area_percent_of_strongest": null, "kinetic_energy_and_motion": "O 89%"}, {"frequency_cm-1": 274, "symmetry": "B3", "area_percent_of_strongest": null, "kinetic_energy_and_motion": "O 97%"}, {"frequency_cm-1": 301, "symmetry": "B2", "area_percent_of_strongest": null, "kinetic_energy_and_motion": "O 88%"}, {"frequency_cm-1": 304, "symmetry": "B1", "area_percent_of_strongest": null, "kinetic_energy_and_motion": "O 79%, V 21%"}, {"frequency_cm-1": 309, "symmetry": "B3", "area_percent_of_strongest": null, "kinetic_energy_and_motion": "O 83%, V 17%"}, {"frequency_cm-1": 310, "symmetry": "A", "area_percent_of_strongest": null, "kinetic_energy_and_motion": "O 97%"}, {"frequency_cm-1": 334, "symmetry": "B1", "area_percent_of_strongest": null, "kinetic_energy_and_motion": "O 91%"}, {"frequency_cm-1": 334, "symmetry": "A", "area_percent_of_strongest": null, "kinetic_energy_and_motion": "O 73%, V 27%"}, {"frequency_cm-1": 335, "symmetry": "B2", "area_percent_of_strongest": null, "kinetic_energy_and_motion": "O 66%, V 33%"}, {"frequency_cm-1": 339, "symmetry": "B3", "area_percent_of_strongest": null, "kinetic_energy_and_motion": "O 90%"}, {"frequency_cm-1": 346, "symmetry": "B2", "area_percent_of_strongest": null, "kinetic_energy_and_motion": "O 93%"}, {"frequency_cm-1": 350, "symmetry": "A", "area_percent_of_strongest": null, "kinetic_energy_and_motion": "O 86%"}, {"frequency_cm-1": 356, "symmetry": "A", "area_percent_of_strongest": null, "kinetic_energy_and_motion": "O 90%"}, {"frequency_cm-1": 369, "symmetry": "B3", "area_percent_of_strongest": null, "kinetic_energy_and_motion": "O 82%, V 18%"}, {"frequency_cm-1": 376, "symmetry": "B1", "area_percent_of_strongest": null, "kinetic_energy_and_motion": "O 81%, V 19%"}, {"frequency_cm-1": 386, "symmetry": "B3", "area_percent_of_strongest": null, "kinetic_energy_and_motion": "O 78%, V 21%"}, {"frequency_cm-1": 531, "symmetry": "A", "area_percent_of_strongest": null, "kinetic_energy_and_motion": "O 53%, V 47%"}, {"frequency_cm-1": 531, "symmetry": "B2", "area_percent_of_strongest": null, "kinetic_energy_and_motion": "V 51%, O 49%"}, {"frequency_cm-1": 561, "symmetry": "B3", "area_percent_of_strongest": null, "kinetic_energy_and_motion": "O 68%, V 32%"}, {"frequency_cm-1": 590, "symmetry": "A", "area_percent_of_strongest": null, "kinetic_energy_and_motion": "O 56%, V 44%"}, {"frequency_cm-1": 602, "symmetry": "B1", "area_percent_of_strongest": null, "kinetic_energy_and_motion": "O 55%, V 45%; stretches V–O"}, {"frequency_cm-1": 632, "symmetry": "B2", "area_percent_of_strongest": null, "kinetic_energy_and_motion": "V 51%, O 49%; stretches V–O"}, {"frequency_cm-1": 676, "symmetry": "B1", "area_percent_of_strongest": null, "kinetic_energy_and_motion": "O 82%, V 18%; stretches V–O"}, {"frequency_cm-1": 732, "symmetry": "B2", "area_percent_of_strongest": null, "kinetic_energy_and_motion": "O 74%, V 26%; stretches V–O"}, {"frequency_cm-1": 743, "symmetry": "B3", "area_percent_of_strongest": null, "kinetic_energy_and_motion": "O 73%, V 27%; stretches V–O"}, {"frequency_cm-1": 770, "symmetry": "A", "area_percent_of_strongest": null, "kinetic_energy_and_motion": "O 69%, V 31%; stretches V–O"}, {"frequency_cm-1": 798, "symmetry": "B1", "area_percent_of_strongest": null, "kinetic_energy_and_motion": "O 61%, V 38%; stretches V–O"}, {"frequency_cm-1": 811, "symmetry": "B1", "area_percent_of_strongest": null, "kinetic_energy_and_motion": "O 64%, V 36%; stretches V–O"}, {"frequency_cm-1": 824, "symmetry": "B2", "area_percent_of_strongest": null, "kinetic_energy_and_motion": "O 60%, V 39%; stretches V–O"}, {"frequency_cm-1": 851, "symmetry": "B3", "area_percent_of_strongest": null, "kinetic_energy_and_motion": "O 68%, V 32%; stretches V–O"}, {"frequency_cm-1": 857, "symmetry": "A", "area_percent_of_strongest": null, "kinetic_energy_and_motion": "O 67%, V 33%; stretches V–O"}, {"frequency_cm-1": 867, "symmetry": "B2", "area_percent_of_strongest": null, "kinetic_energy_and_motion": "O 68%, V 31%; stretches V–O"}, {"frequency_cm-1": 888, "symmetry": "B1", "area_percent_of_strongest": null, "kinetic_energy_and_motion": "O 68%, V 32%; stretches V–O"}, {"frequency_cm-1": 903, "symmetry": "B3", "area_percent_of_strongest": null, "kinetic_energy_and_motion": "O 74%, V 26%; stretches V–O"}, {"frequency_cm-1": 913, "symmetry": "B3", "area_percent_of_strongest": null, "kinetic_energy_and_motion": "O 89%; stretches V–O"}, {"frequency_cm-1": 914, "symmetry": "A", "area_percent_of_strongest": null, "kinetic_energy_and_motion": "O 92%; stretches V–O"}, {"frequency_cm-1": 968, "symmetry": "B2", "area_percent_of_strongest": null, "kinetic_energy_and_motion": "O 81%, V 19%; stretches V–O"}, {"frequency_cm-1": 971, "symmetry": "B1", "area_percent_of_strongest": null, "kinetic_energy_and_motion": "O 93%; stretches V–O"}, {"frequency_cm-1": 979, "symmetry": "B3", "area_percent_of_strongest": null, "kinetic_energy_and_motion": "O 92%; stretches V–O"}, {"frequency_cm-1": 990, "symmetry": "A", "area_percent_of_strongest": null, "kinetic_energy_and_motion": "O 80%, V 20%; stretches V–O"}], "optical_modes_by_where_symmetry_allows_them": {"Raman": "18A", "Raman and infrared": "20B1 + 19B2 + 18B3"}, "mean_electronic_permittivity": 4.41}, "structure": {"cell": {"a": 8.997, "b": 11.779, "c": 7.521}, "sites": [["Bi", "4a", 0.1235, 0, 0], ["V", "4a", 0.7429, 0, 0], ["V", "8c", 0.0279, 0.3239, 0.468], ["O", "4b", 0, 0.3719, 0.25], ["O", "8c", 0.0147, 0.186, 0.4767], ["O", "8c", 0.1265, 0.3884, 0.9262], ["O", "8c", 0.1513, 0.0259, 0.6783], ["O", "8c", 0.1939, 0.3729, 0.5366]], "relaxed_in": "r²SCAN", "starting_structure": "a calculated one from the Alexandria database"}, "ground_state": {"method": "r²SCAN", "program": "dft", "energy_above_hull_meV_per_atom": 45, "magnetic_order": "none"}, "notes_on_the_results": {"notes": ["Its lines under 50 cm⁻¹ aren't counted among the strongest, in the shares or in the efficiencies. They lie close to the laser's own line, and their areas go nearly as the inverse square of an unsure frequency. As calculated, and in percent of the strongest line above 50 cm⁻¹, those areas are 4 at 31 and 2 at 39 cm⁻¹.", "By the unsettled areas, the line of largest area above 50 cm⁻¹, at 990 cm⁻¹ and of symmetry A, has an efficiency of 910 × 10⁻⁹ per cm and steradian, and 19% of the area of all the transverse lines above 50 cm⁻¹. Together, they have 4806 × 10⁻⁹ per cm and steradian.", "No strongest line or area counts as a value, since the structure is unstable as calculated.", "In the vibration at 990 cm⁻¹, with the largest move of an atom taken as 0.1 Å, the first-order changes of length include −0.03 to +0.13 Å for V–O (1.63 to 1.77 Å long, and changing most at 1.63) and −0.09 to −0.03 Å for Bi–O (2.24 to 2.53 Å long, and changing most at 2.53).", "For the three strongest lines above 50 cm⁻¹ by the unsettled areas, the sites with at least 15% of the kinetic energy are: O2 (56%) and V2 (16%) in the A line at 990 cm⁻¹; Bi (74%) in the A line at 59 cm⁻¹; V2 (38%), O2 (37%) and O5 (17%) in the A line at 147 cm⁻¹. An element's sites are numbered in the structure's order.", "With a least direct gap of only 2.95 eV in r²SCAN, the Raman strengths are rough, and in our test a gap of 1.2 eV gave ZnO the wrong strongest line. They grow fast as a gap narrows, so any error in the gap shows in them, and a laser of 2.33 eV that is near the real gap, or above it, gives other strengths, by resonance.", "An imaginary frequency means that in r²SCAN the crystal would distort along that vibration. Moving the atoms along the vibration at 44i cm⁻¹ would lower the space group to P2_1.", "Polar modes are given at their transverse frequencies, with only the Raman area that is scattered within about 15 cm⁻¹ of those. Their longitudinal and oblique waves scatter at other frequencies, up to 1040 cm⁻¹, and are left out of the lines, the total and the shares.", "Its harmonic spectrum, by frozen waves, has a mode of 55i cm⁻¹ at the zone-boundary point q = (1, 0, 0) ≡ (0, 1, 0), so the crystal may distort at 0 K, and all of this is for the undistorted structure.", "The remaining notes are on the crystal's structure and ground state.", "Without spin–orbit coupling, a wide gap in r²SCAN of an oxide of Bi is typically within about 10% of the measured edge of absorption."]}, "run_times": {"this_property": ["r²SCAN DFPT Γ-point phonons, permittivity and Born charges with their ground state (26 atoms, 36 k-points, further k-points of its own for the field's response): 4.7 min on 4 vCPUs (AMD EPYC).", "r²SCAN DFPT Raman tensors and χ⁽²⁾ with their ground state (26 atoms, 3×3×3 k-mesh, further k-points of its own for the field's response): 8 s on one H100 GPU.", "Together these used 19 vCPU-minutes and 8 s of an H100."]}}